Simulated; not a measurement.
{"formula": "SrCd4O5", "space_group": "I4/m", "property": "band gap", "method": {"name": "HSE06, without phonons or spin–orbit coupling, but for the values that name the coupling", "program": "dft", "known_error": "In our tests on 31 oxides and halides of Zn, Cd, Ga, In, Ge, Sn or Sb, HSE06's gap was nearly always narrower than the measured one, by 0.55 eV on average."}, "notes": ["HSE06's band edges were sought on its k-mesh, at points where the ground state's bands lie at or near their edges, and where its own levels pointed to a narrower gap. So a place that symmetry doesn't fix is usually taken from those bands, and is only rough.", "Coordinates of k are in the reciprocal axes of the conventional cell."], "structure": {"cell": {"a": 7.527, "c": 4.861}, "sites": [["Sr", "2a", 0, 0, 0], ["Cd", "8h", 0.1984, 0.3996, 0], ["O", "2b", 0, 0, 0.5], ["O", "8h", 0.1109, 0.6879, 0]], "relaxed_in": "r²SCAN", "starting_structure": "a calculated one, made by putting other elements into a structure from the Materials Project or the Crystallography Open Database and relaxing it with the learned potential PET-OMat"}, "values": {"band_gap_eV": 1.64, "gap_type": "indirect", "valence_top_at": "near k = (0.36, 0.14, 0.53)", "conduction_bottom_at": "Γ", "least_direct_gap_eV": 2.27, "least_direct_gap_at": "Γ", "band_gap_with_spin_orbit_eV": 1.64}, "ground_state": {"method": "r²SCAN", "program": "dft", "energy_above_hull_meV_per_atom": 6, "band_gap_eV": 0.85, "magnetic_order": "none"}, "notes_on_the_results": {"notes": ["Spin–orbit coupling doesn't change the gap in r²SCAN on this structure, and so is taken not to change HSE06's."]}, "run_times": {"this_property": ["HSE06 single point with band energies (10 atoms, 6×6×6 k-mesh, bands at 5 k-points): 75 s on 16 vCPUs (Intel Xeon).", "r²SCAN+SOC single point with band energies (10 atoms, 108 k-points, with a search for the band edges over many further k-points): 11 s on 16 vCPUs (Intel Xeon).", "Together these used 23 vCPU-minutes.", "Of these, the runs added for a study of the band edges with spin–orbit coupling (methods run: r²SCAN+SOC) used 2.9 vCPU-minutes.", "A calculation may also rest on runs that weren't added for it."]}}